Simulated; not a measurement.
{"formula": "Rb3NaPbO4", "space_group": "P2_1/c", "property": "spin–orbit splittings at the band edges", "method": {"name": "r²SCAN with spin–orbit coupling", "program": "dft", "known_error": "In our tests on 11 semiconductors with no atom heavier than tellurium, r²SCAN's split-off energies were typically 5% under the measured ones (in Carrier and Wei, arXiv:cond-mat/0403409), while its gaps are usually too narrow, and its spin splittings have had only one test against measurement (Sakano et al., arXiv:1205.3005)."}, "notes": ["The bands, and so the gap, were made self-consistent with spin–orbit coupling, with no atom moved.", "The crystal has an inversion, which with time reversal keeps every level twofold, so no band's spins are split.", "Coordinates of k are in the reciprocal axes of the conventional cell.", "The remaining notes are on the crystal's structure and ground state.", "The gap in r²SCAN is typically 20 to 30% too narrow, by our tests."], "values": {"r²SCAN_gap_without_the_coupling_eV": 2.17, "r²SCAN_gap_with_the_coupling_eV": 2.18, "valence_top_at": "near k = (0, 0.17, 0)", "conduction_bottom_at": "Γ", "valence_spin_splitting_meV": 0, "valence_spin_splitting_coefficient_α_eV_Å": 0, "conduction_spin_splitting_meV": 0, "conduction_spin_splitting_coefficient_α_eV_Å": 0}, "structure": {"cell": {"a": 11.003, "b": 6.65, "c": 11.125, "beta": 111.82}, "sites": [["Rb", "4e", 0.0305, 0.1798, 0.1696], ["Rb", "4e", 0.3172, 0.6201, 0.892], ["Rb", "4e", 0.4578, 0.1097, 0.8137], ["Na", "4e", 0.1244, 0.6194, 0.1094], ["Pb", "4e", 0.2406, 0.1445, 0.9903], ["O", "4e", 0.1043, 0.1222, 0.4529], ["O", "4e", 0.2052, 0.0078, 0.8119], ["O", "4e", 0.2254, 0.5754, 0.6169], ["O", "4e", 0.4293, 0.2385, 0.5562]], "relaxed_in": "r²SCAN", "starting_structure": "a calculated one from the Materials Project"}, "ground_state": {"method": "r²SCAN", "program": "dft", "energy_above_hull_meV_per_atom": 0, "magnetic_order": "none"}, "notes_on_the_results": {"notes": ["Without the coupling, neither edge is a threefold level that lies clear of the other bands, so no split-off energy is given."]}, "run_times": {"this_property": ["r²SCAN+SOC single point with band energies (36 atoms, 12 k-points, with a search for the band edges over many further k-points): 42 s on 16 vCPUs (AMD EPYC)."]}}